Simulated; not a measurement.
{"formula": "CaLaTi2O6", "space_group": "Pc", "property": "band gap", "method": {"name": "HSE06, without phonons or spin–orbit coupling", "program": "dft", "known_error": "In our tests on seven magnetic oxides of Ti or V, HSE06's gap was 0.9 to 2.2 eV wider than the measured one."}, "notes": ["The least direct gap is taken within one spin.", "HSE06 can hold up moments and open a false gap in a compound that is really a metal, as many with one d electron or a mixed valence are.", "Coordinates of k are in the reciprocal axes of the conventional cell.", "The remaining notes are on the crystal's structure and ground state.", "r²SCAN+U can choose the wrong magnetic order, or give one to a crystal that really has none.", "A U can give moments to a compound with one d electron that really has none, as it does the metal SrVO₃, and VO₂, whose ions really pair.", "With a U, an order of the d orbitals can distort a crystal far more than it really does."], "structure": {"cell": {"a": 5.499, "b": 5.527, "c": 9.522, "beta": 124.73}, "sites": [["Ca", "2a", 0, 0.2049, 0], ["La", "2a", 0.486, 0.2846, 0.4988], ["Ti", "2a", 0.2418, 0.2485, 0.7501], ["Ti", "2a", 0.7395, 0.2521, 0.2486], ["O", "2a", 0.0725, 0.0338, 0.2879], ["O", "2a", 0.3991, 0.4657, 0.2066], ["O", "2a", 0.4877, 0.0342, 0.7102], ["O", "2a", 0.5664, 0.2641, 0.9936], ["O", "2a", 0.9254, 0.229, 0.5045], ["O", "2a", 0.9919, 0.458, 0.792]], "relaxed_in": "r²SCAN+U (U = 1.4 eV on Ti)", "starting_structure": "a guess, made by putting other elements into another crystal's structure, and relaxing or resizing it with learned potentials"}, "values": {"band_gap_eV": 0.93, "gap_type": "indirect", "valence_top_at": "zone-boundary point k = (0.5, 0, 0)", "conduction_bottom_at": "Γ", "least_direct_gap_eV": 1.3, "least_direct_gap_at": "Γ", "sizes_of_the_largest_moments_within_atomic_spheres_μB": {"Ti": 0.61}}, "ground_state": {"method": "r²SCAN+U", "program": "dft", "energy_above_hull_meV_per_atom": 0, "band_gap_eV": 0.26, "magnetic_order": "ferromagnetic"}, "notes_on_the_results": {"notes": ["Both edges belong to the majority spin.", "The remaining notes are on the crystal's structure and ground state.", "The crystal's relaxation began in space group Pmn2_1 with 20 atoms in the primitive cell, and didn't keep that symmetry."]}, "run_times": {"this_property": ["HSE06 single point with band energies, 3 runs (20 atoms, 36 k-points, spin-polarised): from 93 s (bands at 9 k-points) to 1.8 min (bands at 11 k-points) on 16 vCPUs (AMD EPYC), summing to 5.1 min.", "PBEsol+U single point, 2 runs (20 atoms, 12 k-points, spin-polarised): 10 to 14 s each on 4 vCPUs (AMD EPYC).", "PBEsol+U search for the lowest filling of the orbitals (20 atoms, 12 k-points, spin-polarised, light settings): 80 s on 4 vCPUs (AMD EPYC).", "Together these used 88 vCPU-minutes."]}}